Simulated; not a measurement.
{"formula": "NaTl2CrBr6", "space_group": "P2_1/c", "property": "magnetic ground state among collinear orders", "method": {"name": "r²SCAN+U+rVV10 (U = 1 eV on Cr)", "program": "dft", "known_error": "On oxides and halides with a U in our tests, it told rightly whether a magnet has a net moment or is an antiferromagnet in 158 of 184, missed measured ordered moments by 0.3 μB on average, and gave an order to 10 of 11 that really have none. Its competing phases and elements may have used any of our builds. Put on one zero, their energies agreed within 0.13 meV per atom in nine of ten, but about one magnetic run in fifty ended in another state."}, "notes": ["The moments are spins alone, and a site's is that within a sphere whose radius is about 0.4 of its atom's shortest bond.", "The values with spin–orbit coupling rest on a further run, with no atom moved and the spins started along c. All the others leave it out.", "In our tests on five chlorides and bromides, the gap in r²SCAN with a U was up to 1.5 eV too narrow."], "caution": "Some of these results are doubtful; see the notes after them.", "values": {"magnetic_order": "ferromagnetic", "kind_of_order_is_decided_in_this_method": false, "net_moment_μB_per_formula_unit": 3.0, "magnetisation_T": 0.12, "site_moments_μB": {"Cr": 2.9}, "with_spin_orbit": {"sizes_of_spin_moments_μB": {"Cr": 2.9}, "net_spin_moment_μB_per_formula_unit": 3.0}, "without_it_on_the_same_k_points": {"sizes_of_spin_moments_μB": {"Cr": 2.9}, "net_spin_moment_μB_per_formula_unit": 3.0}, "list_of_orders": [{"order": "parallel spins", "energy_meV_per_magnetic_atom": 0}, {"order": "spins opposed in none of the Cr–Cr pairs at 7.28 Å and all at 7.42 Å", "energy_meV_per_magnetic_atom": 0.3}, {"order": "spins opposed in none of the Cr–Cr pairs at 7.28 Å and half at 7.42 Å", "energy_meV_per_magnetic_atom": 0.4}, {"order": "spins opposed in all of the Cr–Cr pairs at 7.28 Å and none at 7.42 Å", "energy_meV_per_magnetic_atom": 0.4}]}, "structure": {"cell": {"a": 7.275, "b": 7.553, "c": 12.777, "beta": 124.03}, "sites": [["Na", "2a", 0, 0, 0], ["Tl", "4e", 0.2296, 0.0683, 0.7509], ["Cr", "2d", 0.5, 0, 0.5], ["Br", "4e", 0.1792, 0.1822, 0.4645], ["Br", "4e", 0.2884, 0.7187, 0.4691], ["Br", "4e", 0.3394, 0.0022, 0.2667]], "relaxed_in": "r²SCAN+U+rVV10 (U = 1 eV on Cr)", "starting_structure": "a calculated one from the Alexandria database"}, "ground_state": {"method": "r²SCAN+U+rVV10", "program": "dft", "energy_above_hull_meV_per_atom": 20}, "notes_on_the_results": {"notes": ["By their coarse meshes of k-points, the list's energies can be several meV off.", "The magnetic order is undecided, since the lowest states are too close to rank with confidence. One of them has opposed spins and no net moment, and the values are for another. The spins lie 7.3 Å or more apart and hardly couple, so they would be paramagnetic at all but the lowest temperatures.", "This is the lowest state found from seven collinear starts. The list's distances and energies, per Cr, are from rougher runs with fewer k-points, on the structure relaxed from parallel spins. With the full k-points, and relaxed only where that promised a gain, the best other state lies 0.2 meV per Cr higher. The gap depends on the order: in r²SCAN+U+rVV10 and on the same k-points, another state, with opposed spins and no net moment, has a gap that is 0.18 eV wider. The list leaves out further states, from +0.8 up."]}}